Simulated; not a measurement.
{"formula": "Tl3Ca2NpTe6", "space_group": "C2/m", "property": "relaxed structure and formation energy", "method": {"name": "r²SCAN+rVV10", "program": "dft", "known_error": "On compounds of Pa to Cm in our tests, with or without rVV10, it missed over 50 measured formation enthalpies by 0.07 to 0.08 eV per atom and 147 volumes by 2.2% on average."}, "notes": ["A learned potential took the relaxation's first steps, and DFT finished it. No distortion of lower symmetry was looked for, except any that an order of spins or orbitals brings, so the crystal may be unstable against one.", "The values with spin–orbit coupling rest on a further run, with no atom moved and the spins started along c. All the others leave it out. With Pa to Cm we haven't tested the coupling's effect on the formation energy against measurement, and it can differ much between functionals and between programs.", "The hull is built from a list of measured and predicted phases of these elements, in the same method. Most of those were relaxed by a learned potential and then loosely by DFT, which in a few left the potential's cell as it was.", "In our tests the cohesive energies of Th to Cm missed by up to 1 eV per atom.", "Without spin–orbit coupling, which lowers free atoms of Tl, Pb, Bi and Po, the cohesive energy is too high.", "The states at the Fermi level are averaged over about 0.1 eV.", "A label such as Tl1 counts that element's sites, in the structure's order.", "The formation energy is relative to hcp Tl, fcc Ca, α-Np and trigonal Te.", "Our list of phases has no other structure of this formula, so none was compared.", "A partly filled 5f shell has several states in r²SCAN, and a calculation can end in one that is up to 0.1 eV per atom above the lowest, with another gap and another ranking of the magnetic orders. In our tests, r²SCAN's volumes for metals with moments on uranium, plutonium or americium ran from 6% too small to 15% too large.", "The moments on neptunium are the spins alone, without the orbital moment, which opposes the spin and is usually as large or larger. The real moments on neptunium, and their order, may be quite different, and in many such metals they vanish.", "Neptunium has no stable isotope, so this crystal is radioactive.", "DFT can miss strong correlation in the 5f bands of neptunium, so the real states at the Fermi level may be quite different.", "r²SCAN+rVV10 can give a metal moments that are too large, or that the real one lacks, and can choose the wrong order."], "structure": {"cell": {"a": 7.744, "b": 13.294, "c": 8.394, "beta": 107.69}, "sites": [["Tl", "2a", 0, 0, 0], ["Tl", "4g", 0, 0.3291, 0], ["Ca", "4h", 0, 0.1653, 0.5], ["Np", "2d", 0, 0.5, 0.5], ["Te", "4i", 0.2572, 0, 0.7283], ["Te", "8j", 0.2338, 0.3405, 0.7211]], "relaxed_in": "r²SCAN+rVV10", "before_relaxation": {"source": "a calculated one from the Alexandria database", "space_group": "C2/m", "cell": {"a": 7.831, "b": 13.509, "c": 8.472, "beta": 107.79}, "sites": [["Tl", "2a", 0, 0, 0], ["Tl", "4g", 0, 0.3308, 0], ["Ca", "4h", 0, 0.1654, 0.5], ["Np", "2d", 0, 0.5, 0.5], ["Te", "4i", 0.2592, 0, 0.7209], ["Te", "8j", 0.2289, 0.3426, 0.7146]]}}, "values": {"formation_energy_eV_per_atom": -1.013, "energy_above_hull_meV_per_atom": 74, "cohesive_energy_eV_per_atom": 3.63, "band_gap_eV": 0.0, "states_at_fermi_level_per_eV_per_atom": 0.2, "unenhanced_sommerfeld_coefficient_mJ_per_K2_per_mol_of_atoms": 0.47, "density_g_per_cm3": 6.84, "volume_Å3_per_atom": 34.3, "magnetic_order": "antiferromagnetic", "kind_of_order_is_decided_in_this_method": true, "net_moment_μB_per_formula_unit": 0.0, "formation_energy_with_spin_orbit_eV_per_atom": -0.985, "band_gap_with_spin_orbit_eV": 0.0, "states_at_fermi_level_with_spin_orbit_per_eV_per_atom": 0.48, "dimensions_of_bonding": 3, "is_polar": false, "nearest_neighbours_Å": {"Np–Te": 3.03, "Ca–Te": 3.17, "Tl–Te": 3.36}, "neighbours": {"Tl1": "6 Te (4 at 3.36 and 2 at 3.45 Å) [TlTe₆ octahedron, angles 78 to 102°]", "Tl2": "6 Te (2 at 3.36, 2 at 3.37 and 2 at 3.45 Å) [TlTe₆ octahedron, angles 79 to 99°]", "Ca": "6 Te (2 at 3.17, 2 at 3.18 and 2 at 3.19 Å) [CaTe₆ octahedron, angles 86 to 93°]", "Np": "6 Te (4 at 3.03 and 2 at 3.07 Å) [NpTe₆ octahedron]", "Te1": "1 Np at 3.07 Å, 2 Ca at 3.19 Å and 3 Tl (2 at 3.36 and 1 at 3.45 Å)", "Te2": "1 Np at 3.03 Å, 2 Ca at 3.17 and 3.18 Å and 3 Tl (1 at 3.36, 1 at 3.37 and 1 at 3.45 Å)"}, "lowest_mixture_of_other_formulas": [{"formula": "Tl9NpTe6", "space_group": "I4/m", "share_of_atoms": 0.444, "formation_energy_eV_per_atom": -0.52, "structure_is_by_analogy": true}, {"formula": "CaTe", "space_group": "Fm-3m", "share_of_atoms": 0.333, "formation_energy_eV_per_atom": -1.927, "structure_is_from": "the Materials Project"}, {"formula": "NpTe3", "space_group": "Cmcm", "share_of_atoms": 0.222, "formation_energy_eV_per_atom": -0.961, "structure_is_from": "the Materials Project"}], "energy_above_that_mixture_meV_per_atom": 74}, "notes_on_the_results": {"notes": ["Through its 6 Te, each Tl shares edges with 6 Tl, 4 Ca and 2 Np, and corners with 4 Ca and 2 Np. Through its 6 Te, Ca shares edges with 6 Tl, 3 Ca and 3 Np, and corners with 6 Tl. Through its 6 Te, Np shares edges with 6 Tl and 6 Ca, and corners with 6 Tl."]}, "run_times": {"relaxation_and_ground_state": ["The learned potential PET-OMat, first guess at the structure, which DFT may not use (12 atoms): 9 s on 4 vCPUs (Intel Xeon).", "r²SCAN+rVV10 single point (12 atoms, 3×3×3 k-mesh, spin-polarised): 3.5 min on 4 vCPUs (AMD EPYC).", "r²SCAN+rVV10 single point, 10 runs (spin-polarised, light settings): from 29 s (12 atoms, 144 k-points) to 9.7 min (24 atoms, 64 k-points) on 16 vCPUs, summing to 23 min.", "r²SCAN+rVV10 relaxation, 4 runs (spin-polarised): from 3.1 min (12 atoms, 240 k-points, 2 steps) to 11 min (24 atoms, 54 k-points, 5 steps) on 16 vCPUs, summing to 33 min.", "r²SCAN+rVV10 relaxation, 2 runs (24 atoms, spin-polarised): 9.2 min (120 k-points, 2 steps) and 12 min (48 k-points, 5 steps) on 32 vCPUs (AMD EPYC).", "r²SCAN+rVV10 relaxation, with its SCF unconverged, 2 runs (24 atoms, spin-polarised): 7.3 min (48 k-points) and 9.8 min (120 k-points) on 16 vCPUs (Intel Xeon).", "r²SCAN+rVV10 single point with band energies (24 atoms, 120 k-points, bands at 122 k-points, spin-polarised): 16 min on 32 vCPUs (Intel Xeon).", "r²SCAN+rVV10 single point with density of states (24 atoms, 24 k-points, 192-point k-mesh for the density of states, spin-polarised): 2.9 min on 16 vCPUs (Intel Xeon).", "r²SCAN+rVV10+SOC single point with density of states (24 atoms, 24 k-points, 192-point k-mesh for the density of states): 45 min on 32 vCPUs (Intel Xeon).", "Together these used 65 vCPU-hours."]}}